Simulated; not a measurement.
{"formula": "AgCu5S4", "space_group": "Pmmn", "property": "band gap", "method": {"name": "HSE06, without phonons or spin–orbit coupling", "program": "dft", "known_error": "In our tests HSE06 closed several narrow gaps, of up to 0.3 eV, and an optical one of 0.75 eV. A zero can also be false where the real crystal has a lower symmetry."}, "notes": ["The calculation keeps the crystal's symmetry, so it could miss a gap that needs orbitals or charges to order, or atoms to pair."], "structure": {"origin_choice": 2, "cell": {"a": 7.575, "b": 8.745, "c": 5.297}, "sites": [["Ag", "2a", 0.25, 0.25, 0.1961], ["Cu", "2b", 0.25, 0.75, 0.7138], ["Cu", "8g", 0.0088, 0.0856, 0.8199], ["S", "4e", 0.25, 0.5338, 0.9737], ["S", "4f", 0.5013, 0.25, 0.5129]], "relaxed_in": "r²SCAN", "starting_structure": "a calculated one from the Alexandria database"}, "values": {"band_gap_eV": 0.0}, "ground_state": {"method": "r²SCAN", "program": "dft", "energy_above_hull_meV_per_atom": 61, "band_gap_eV": 0.0, "magnetic_order": "none"}, "run_times": {"this_property": ["HSE06 single point with band energies (20 atoms, 54 k-points, bands at 15 k-points): 2.0 min on 16 vCPUs (Intel Xeon).", "HSE06 single point (20 atoms, 54 k-points): 64 s on 16 vCPUs (Intel Xeon).", "Together these used 49 vCPU-minutes."]}}